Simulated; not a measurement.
{"formula": "LaNbAsO", "space_group": "P4/nmm", "property": "altermagnetism and spin splitting", "method": {"name": "r²SCAN", "program": "dft", "known_error": "Its classing of a given order agreed with a second analysis for all 137 antiferromagnets in our tests, so it is as sure as the calculated order and structure."}, "notes": ["These values belong to the calculated collinear order, which may well not be the real one, and another order would have others."], "caution": "The crystal's structure or ground state is in some doubt; see the notes after the results.", "structure": {"origin_choice": 2, "cell": {"a": 4.059, "c": 9.536}, "sites": [["La", "2c", 0.25, 0.25, 0.371], ["Nb", "2a", 0.75, 0.25, 0], ["As", "2c", 0.25, 0.25, 0.8172], ["O", "2b", 0.75, 0.25, 0.5]], "relaxed_in": "r²SCAN", "starting_structure": "a calculated one from the Open Quantum Materials Database"}, "values": {"is_altermagnet": false, "largest_spin_moment_within_a_sphere_μB": 0.16}, "ground_state": {"method": "r²SCAN", "program": "dft", "energy_above_hull_meV_per_atom": 2, "magnetic_order": "antiferromagnetic", "kind_of_order_is_decided_in_this_method": false}, "notes_on_the_results": {"notes": ["In the calculated order, spins are parallel out to 9.08 Å, and opposed in all of the Nb–Nb pairs at 9.54 Å and in all at 9.96 Å. The real crystal's pattern can be another.", "It isn't an altermagnet, since a translation takes one spin's atoms to the other's, which makes the two spins' bands the same at every k-point. None of the orders that were searched is one.", "The remaining notes are on the crystal's structure and ground state.", "The magnetic order is undecided, since the lowest states are too close to rank with confidence. DFT often gives a metal weak moments that the real one lacks, so this one's may not be real."]}}